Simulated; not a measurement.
{"formula": "Cd(XeF2)(BF4)2", "space_group": "P2_1/c", "property": "spin–orbit splittings at the band edges", "method": {"name": "r²SCAN with spin–orbit coupling", "program": "dft", "known_error": "In our tests on 11 semiconductors with no atom heavier than tellurium, r²SCAN's split-off energies were typically 5% under the measured ones (in Carrier and Wei, arXiv:cond-mat/0403409), while its gaps are usually too narrow, and its spin splittings have had only one test against measurement (Sakano et al., arXiv:1205.3005)."}, "notes": ["The bands, and so the gap, were made self-consistent with spin–orbit coupling, with no atom moved.", "The crystal has an inversion, which with time reversal keeps every level twofold, so no band's spins are split.", "Coordinates of k are in the reciprocal axes of the conventional cell.", "The remaining notes are on the crystal's structure and ground state.", "The gap of a halide in r²SCAN+rVV10 is typically 25 to 35% too narrow, by our tests.", "With spin–orbit coupling a gap in r²SCAN+rVV10 is usually too narrow, so it needn't be nearer the real one than the gap without."], "caution": "The crystal's structure or ground state is in some doubt; see the notes after the results.", "values": {"r²SCAN_gap_without_the_coupling_eV": 3.66, "r²SCAN_gap_with_the_coupling_eV": 3.54, "valence_top_at": "zone-boundary point k = (0.5, 0, 0)", "conduction_bottom_at": "Γ", "valence_spin_splitting_meV": 0, "valence_spin_splitting_coefficient_α_eV_Å": 0, "conduction_spin_splitting_meV": 0, "conduction_spin_splitting_coefficient_α_eV_Å": 0}, "structure": {"cell": {"a": 10.478, "b": 9.035, "c": 8.573, "beta": 110.16}, "sites": [["Cd", "4e", 0.1375, 0.0358, 0.3445], ["B", "4e", 0.0776, 0.7209, 0.5233], ["B", "4e", 0.2102, 0.0996, 0.7865], ["Xe", "4e", 0.4517, 0.7083, 0.8484], ["F", "4e", 0.0334, 0.6701, 0.1106], ["F", "4e", 0.0353, 0.1534, 0.0915], ["F", "4e", 0.0725, 0.0817, 0.7714], ["F", "4e", 0.1567, 0.6154, 0.6339], ["F", "4e", 0.1586, 0.7087, 0.9455], ["F", "4e", 0.2208, 0.0916, 0.626], ["F", "4e", 0.2503, 0.244, 0.8508], ["F", "4e", 0.2915, 0.5037, 0.3887], ["F", "4e", 0.3582, 0.5324, 0.922], ["F", "4e", 0.4604, 0.1252, 0.2226]], "relaxed_in": "r²SCAN+rVV10", "starting_structure": "a measured one from the Crystallography Open Database"}, "ground_state": {"method": "r²SCAN+rVV10", "program": "dft", "energy_above_hull_meV_per_atom": 3, "magnetic_order": "none"}, "notes_on_the_results": {"notes": ["Without the coupling, neither edge is a threefold level that lies clear of the other bands, so no split-off energy is given.", "The remaining notes are on the crystal's structure and ground state.", "The ground state's band edges weren't searched for again with spin–orbit coupling, so its gap with that may be too wide."]}, "run_times": {"this_property": ["r²SCAN single point, 2 runs (56 atoms): 8 s (18 k-points) and 14 s (48 k-points) on 16 vCPUs (AMD EPYC).", "r²SCAN single point with band energies, 2 runs (56 atoms, 18 k-points): 23 s (bands at 20 k-points) and 94 s (bands at 63 k-points) on 16 vCPUs (Intel Xeon).", "r²SCAN+SOC single point with band energies (56 atoms, 18 k-points, with a search for the band edges over many further k-points): 47 s on 16 vCPUs (AMD EPYC).", "Together these used 50 vCPU-minutes."]}}